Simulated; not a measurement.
{"material": "amorphous Al₅₇Ca₄₃ oxide", "family": "silicate glasses and oxynitrides", "design": {"base": "Al", "second": "Ca", "second_percent": 43, "third": null, "third_percent": 0, "fourth": null, "fourth_percent": 0, "nitrogen": 0}, "nominal_atomic_percent": {"Al": 24.95, "Ca": 18.82, "O": 56.24}, "method": "One cell of this glass, which learned potentials quenched from the melt and DFT then relaxed. One cell's values scatter about the glass's. Springs kept the hot anions from pairing. So fast a quench leaves more disorder than a real glass has, and the composition may really crystallise or unmix. VASP then calculated the cells in r²SCAN+rVV10 at one k-point, without spin. A cell counts as relaxed if no force is over 0.15 eV/Å. A learned potential proposes how the ions follow a strain or a field, and directions in which it slides are pinned. That can leave one cell's modulus a fifth too high. The moduli are Voigt's averages, an upper bound. Neighbours are counted within 1.32 times the cation's usual distance to its three nearest anions, and their means are over the cations. The mean bond length averages each kind of bond's median. The formation energy is from the elements' crystals and molecules, whose runs had their own cutoff and k-meshes, with no correction. The electrons' responses are plain r²SCAN's. The spectrum is of independent electrons on a finer mesh, with the empty bands raised by HSE06's shift. Tauc's line is fitted where α is 30,000 to 200,000 per cm, and no gap is given where it ends well below the cells' lowest transitions. The index is at 633 nm, from ε∞ in a finite field, with that spectrum's dispersion.", "check_against_measurements": {"summary": "Against measurements on dense films and bulk glasses of oxides and oxynitrides, this method's mean error, and its root-mean-square error in a change, were: density 1% low and 5% (45 cases); Young's modulus 18% low and 21% (29 cases); index 1% high and 3% (34 cases); dielectric constant κ 3% low and 37% (76 cases); Tauc gap 13% low and 23% (31 cases, and 1 with no value). Over amorphous materials of all sorts, they were 1% high and 2% for 50 bond lengths, and 1% high and 13% for 53 coordination numbers. No formation energy or thermal conductivity was compared.", "properties": {"density": {"bar": "met", "least_change_taken_as_resolved": "12%"}, "Young's modulus": {"bar": "missed, with an error in a change of 21% (23% among films), against a bar of 11% and 64% for predicting no change", "least_change_taken_as_resolved": "26%"}, "refractive index": {"bar": "missed, with an error in a change of 4.1% among films, against a bar of 3.5% and 19% for predicting no change", "least_change_taken_as_resolved": "7%"}, "dielectric constant κ": {"bar": "missed, with an error in a change of 37% (45% among films), against a bar of 15% and 90% for predicting no change", "least_change_taken_as_resolved": "57%"}, "Tauc gap": {"bar": "missed, with an error in a change of 23%, against a bar of 9% and 39% for predicting no change", "least_change_taken_as_resolved": "26%"}, "mean bond length": {"bar": "missed, with an error in a change of 2.7% among films, against a bar of 2% and 22% for predicting no change", "least_change_taken_as_resolved": "4%"}, "mean coordination number": {"bar": "missed, with an error in a change of 13% (15% among films), against a bar of 10% and 69% for predicting no change", "least_change_taken_as_resolved": "17%"}}}, "atoms_in_the_cell": {"Al": 24, "Ca": 19, "O": 55}, "density_g_per_cm3": 2.874, "youngs_modulus_gpa": 101.512, "mean_coordination": 5.0, "mean_bond_length_angstrom": 2.1, "formation_energy_ev_per_atom": -3.272, "bulk_modulus_gpa": 86.005, "shear_modulus_gpa": 38.945, "failures": [], "structure_from_the_learned_potential": {"cubic_cell_side_angstrom": 10.982, "positions_angstrom": {"Al": [[7.519, 0.009, 9.305], [5.928, 2.288, 10.661], [3.529, 6.579, 1.0], [10.352, 0.431, 9.87], [8.947, 8.384, 1.851], [3.444, 2.201, 4.964], [8.722, 5.475, 3.534], [1.652, 10.605, 5.021], [10.086, 7.578, 6.022], [5.291, 6.271, 7.798], [9.741, 8.161, 8.771], [7.917, 6.386, 8.098], [3.006, 4.487, 7.477], [1.241, 5.466, 5.335], [6.507, 6.856, 2.196], [6.328, 8.004, 10.589], [9.019, 2.269, 3.892], [2.39, 10.537, 8.114], [3.569, 8.066, 9.452], [2.603, 4.072, 2.618], [9.833, 10.242, 4.043], [10.618, 3.609, 1.51], [4.46, 10.405, 5.804], [9.388, 4.661, 6.103]], "Ca": [[8.76, 2.929, 9.297], [8.06, 0.807, 1.58], [1.86, 2.574, 10.355], [6.233, 9.055, 7.744], [0.074, 5.388, 8.812], [1.278, 9.314, 0.437], [4.308, 0.099, 0.032], [1.055, 2.297, 7.084], [4.848, 4.855, 10.378], [2.146, 7.97, 6.698], [8.515, 5.471, 0.393], [0.559, 6.9, 2.76], [4.435, 1.833, 8.025], [3.889, 9.042, 2.893], [1.25, 0.981, 2.307], [7.073, 0.634, 5.432], [7.252, 7.874, 4.986], [9.851, 10.692, 7.046], [5.84, 3.209, 2.629]], "O": [[6.006, 9.672, 5.594], [3.128, 9.633, 4.956], [1.667, 5.023, 3.726], [6.948, 3.712, 10.647], [4.789, 8.92, 10.365], [6.124, 1.084, 9.405], [2.528, 5.802, 6.465], [3.105, 6.596, 10.265], [9.472, 0.838, 4.888], [10.416, 1.521, 8.451], [0.557, 10.212, 3.72], [8.872, 3.859, 4.626], [6.425, 6.663, 9.255], [1.372, 3.226, 1.632], [9.516, 9.11, 5.33], [0.012, 7.479, 7.634], [3.739, 3.033, 3.48], [7.366, 1.86, 3.543], [8.733, 4.744, 7.737], [8.538, 7.983, 7.435], [4.213, 7.639, 7.856], [10.212, 3.922, 10.776], [3.628, 4.901, 1.482], [8.593, 7.238, 3.141], [2.226, 9.158, 9.184], [4.233, 2.648, 10.324], [0.602, 7.128, 5.094], [2.904, 10.605, 1.585], [7.711, 0.051, 7.56], [0.128, 4.4, 6.264], [9.895, 2.217, 2.368], [9.182, 6.66, 9.529], [7.555, 7.724, 0.917], [1.93, 1.325, 4.793], [7.147, 5.213, 2.602], [4.613, 4.719, 8.123], [1.241, 10.365, 6.735], [9.97, 5.061, 2.306], [0.545, 0.586, 0.137], [5.716, 7.812, 3.359], [6.62, 6.448, 6.741], [5.938, 1.391, 1.157], [8.815, 9.971, 2.638], [5.33, 6.769, 0.814], [2.503, 7.649, 1.864], [4.771, 1.132, 5.446], [4.068, 10.438, 7.507], [10.204, 9.773, 9.203], [3.173, 3.07, 6.455], [8.673, 0.836, 10.364], [10.5, 8.129, 1.169], [9.095, 6.21, 5.332], [1.786, 4.001, 8.622], [2.391, 1.149, 8.71], [7.254, 9.341, 9.779]]}}, "structure_relaxed_by_dft": {"cubic_cell_side_angstrom": 10.977, "positions_angstrom": {"Al": [[7.507, 0.015, 9.302], [5.923, 2.289, 10.661], [3.527, 6.58, 0.992], [10.348, 0.429, 9.87], [8.941, 8.38, 1.847], [3.439, 2.197, 4.961], [8.727, 5.472, 3.531], [1.645, 10.595, 5.012], [10.081, 7.578, 6.023], [5.287, 6.266, 7.79], [9.747, 8.15, 8.77], [7.914, 6.382, 8.087], [3.007, 4.485, 7.47], [1.243, 5.469, 5.332], [6.506, 6.843, 2.19], [6.315, 7.997, 10.59], [9.021, 2.265, 3.891], [2.374, 10.531, 8.115], [3.56, 8.06, 9.444], [2.602, 4.073, 2.616], [9.828, 10.237, 4.038], [10.619, 3.607, 1.512], [4.456, 10.396, 5.804], [9.389, 4.655, 6.097]], "Ca": [[8.757, 2.929, 9.296], [8.056, 0.812, 1.581], [1.859, 2.577, 10.355], [6.241, 9.049, 7.733], [0.081, 5.373, 8.812], [1.285, 9.321, 0.45], [4.306, 0.099, 0.037], [1.053, 2.29, 7.085], [4.841, 4.849, 10.373], [2.154, 7.971, 6.684], [8.516, 5.464, 0.386], [0.562, 6.916, 2.762], [4.424, 1.837, 8.033], [3.892, 9.037, 2.894], [1.255, 0.984, 2.311], [7.061, 0.632, 5.424], [7.245, 7.871, 4.973], [9.838, 10.687, 7.042], [5.837, 3.197, 2.638]], "O": [[6.003, 9.661, 5.593], [3.123, 9.625, 4.954], [1.671, 5.032, 3.722], [6.948, 3.713, 10.642], [4.766, 8.908, 10.383], [6.118, 1.095, 9.394], [2.532, 5.801, 6.462], [3.103, 6.584, 10.25], [9.479, 0.838, 4.887], [10.41, 1.523, 8.45], [0.558, 10.196, 3.707], [8.874, 3.856, 4.618], [6.421, 6.668, 9.244], [1.376, 3.222, 1.632], [9.512, 9.108, 5.326], [0.021, 7.469, 7.631], [3.733, 3.026, 3.474], [7.368, 1.854, 3.542], [8.724, 4.738, 7.727], [8.545, 7.981, 7.429], [4.214, 7.639, 7.852], [10.21, 3.918, 10.771], [3.619, 4.904, 1.478], [8.593, 7.235, 3.137], [2.215, 9.152, 9.186], [4.227, 2.652, 10.334], [0.605, 7.131, 5.094], [2.907, 10.611, 1.593], [7.707, 0.057, 7.556], [0.136, 4.402, 6.267], [9.893, 2.213, 2.364], [9.174, 6.648, 9.519], [7.55, 7.723, 0.914], [1.925, 1.321, 4.785], [7.151, 5.203, 2.601], [4.616, 4.711, 8.118], [1.229, 10.366, 6.729], [9.978, 5.062, 2.304], [0.543, 0.587, 0.145], [5.712, 7.803, 3.353], [6.619, 6.448, 6.734], [5.939, 1.384, 1.158], [8.804, 9.966, 2.637], [5.331, 6.758, 0.807], [2.502, 7.656, 1.854], [4.766, 1.127, 5.44], [4.052, 10.429, 7.505], [10.195, 9.769, 9.197], [3.168, 3.065, 6.451], [8.668, 0.835, 10.36], [10.498, 8.133, 1.164], [9.1, 6.207, 5.33], [1.791, 3.996, 8.621], [2.385, 1.149, 8.715], [7.222, 9.345, 9.777]]}}, "run_times": ["melt and quench on the learned potential PET-MAD-S 1.6 (with VASP's single points, to correct its pressure), 6 runs (96 to 103 atoms): 3,314 to 5,915 s each on 4 vCPUs (AMD EPYC, Intel Xeon).", "r²SCAN+rVV10 relaxation in VASP, 6 runs (96 to 103 atoms): 323 to 555 s each on 16 vCPUs (AMD EPYC, Intel Xeon).", "r²SCAN response to a field in VASP, 4 runs (96 to 103 atoms): 1,334 to 1,666 s each on 16 vCPUs (AMD EPYC, Intel Xeon).", "r²SCAN+rVV10 force constants in VASP, 4 runs (96 to 103 atoms): 508 to 750 s each on 16 vCPUs (AMD EPYC).", "r²SCAN+rVV10 elastic constants in VASP, 6 runs (96 to 103 atoms): 757 to 1,427 s each on 16 vCPUs (AMD EPYC, Intel Xeon).", "HSE06 levels in VASP, 4 runs (96 to 103 atoms): 96 to 240 s each on 16 vCPUs (AMD EPYC, Intel Xeon).", "r²SCAN optical spectrum in VASP, 4 runs (96 to 103 atoms): 452 to 889 s each on 16 vCPUs (AMD EPYC, Intel Xeon)."]}